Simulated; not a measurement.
{"formula": "LaYCo2", "space_group": "Pmc2_1", "property": "magnetic ground state among collinear orders", "method": {"name": "r²SCAN", "program": "dft", "known_error": "On metals of V to Ni other than oxides and halides in our tests, it told rightly whether a magnet has a net moment or is an antiferromagnet in 82 of 96, made strong magnets' net moments 14% too large on average, and gave moments to 13 of 22 that have no magnetic order. Its competing phases and elements may have used any of our builds. Put on one zero, their energies agreed within 0.13 meV per atom in nine of ten, but about one magnetic run in fifty ended in another state."}, "notes": ["The moments are spins alone, and a site's is that within a sphere whose radius is about 0.4 of its atom's shortest bond.", "A label such as Co1 counts that element's sites, in the structure's order.", "r²SCAN puts the magnetic metals Cr, Fe and Co too low in energy beside many of their compounds, so one that has been made can seem unstable, most of all where that element is among its competing phases.", "Plain r²SCAN's moments in the antiferromagnetic metals that we tested were about right where the measured ones are large, but 1 to 2 μB too high where those are about 2 μB or less. Plain r²SCAN also gives moments, small or large, to many metals that have no magnetic order."], "caution": "Some of these results are doubtful; see the notes after them.", "values": {"magnetic_order": "antiferromagnetic", "kind_of_order_is_decided_in_this_method": true, "net_moment_μB_per_formula_unit": 0.0, "site_moments_μB": {"La": [0.06, -0.06], "Y": [0.09, -0.09], "Co1": [1.56, -1.56], "Co2": [1.53, -1.53]}, "list_of_orders": [{"order": "the ground state's order (spins opposed in none of the Co1–Co2 pairs at 2.24 Å, all of the Co1–Co1 pairs at 4.25 Å and all of the Co2–Co2 pairs at 4.50 Å)", "energy_meV_per_magnetic_atom": -42}, {"order": "spins opposed in none of the Co1–Co2 pairs at 2.24 Å, none of the Co1–Co1 pairs at 4.25 Å and all of the Co2–Co2 pairs at 4.50 Å", "energy_meV_per_magnetic_atom": -35}, {"order": "spins opposed in none of the Co1–Co2 pairs at 2.24 Å, all of the Co1–Co1 pairs at 4.25 Å and none of the Co2–Co2 pairs at 4.50 Å", "energy_meV_per_magnetic_atom": -32}, {"order": "parallel spins", "energy_meV_per_magnetic_atom": 0}, {"order": "spins opposed in all of the Co1–Co2 pairs at 2.24 Å, all of the Co1–Co1 pairs at 4.25 Å and all of the Co2–Co2 pairs at 4.50 Å (0.5 μB on Co)", "energy_meV_per_magnetic_atom": 189}]}, "structure": {"cell": {"a": 3.951, "b": 6.046, "c": 7.731}, "sites": [["La", "2a", 0, 0.1119, 0], ["Y", "2b", 0.5, 0.3868, 0.3657], ["Co", "2a", 0, 0.3583, 0.6575], ["Co", "2b", 0.5, 0.1922, 0.7027]], "relaxed_in": "r²SCAN", "starting_structure": "a calculated one from the Alexandria database"}, "ground_state": {"method": "r²SCAN", "program": "dft", "energy_above_hull_meV_per_atom": 96}, "notes_on_the_results": {"notes": ["By their coarse meshes of k-points, the list's energies can be several meV off.", "Spins are parallel out to 3.95 Å, and opposed in all of the Co1–Co1 pairs at 4.23 Å and in all of the Co2–Co2 pairs at 4.51 Å. The spins form alternating (001) layers, 3.9 Å apart.", "This is the lowest state found from 21 collinear starts. The list's distances and energies, per Co, are from rougher runs with fewer k-points, on the structure relaxed from parallel spins. With the two compared states relaxed and with the full k-points, this state lies 43 meV per Co below parallel spins. The list leaves out further states, from +128 up."]}}